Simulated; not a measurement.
{"formula": "SrCo2(PO4)2", "space_group": "P-1", "property": "electronic permittivity and Born charges", "method": {"name": "HSE06 perturbation theory, with the ions held, on the structure from r²SCAN+U (U = 2.3 eV on Co), in its magnetic order", "program": "dft", "known_error": "In our tests of HSE06 on 15 magnetic insulators, beside four in which it gave no value or didn't finish, the electronic permittivity was typically 6% from the measured one, and no crystal's mean error was much over 10%, except in two compounds of Eu, whose values were 20 and 51% too high."}, "notes": ["The indices and the reflectance, at normal incidence, hold well below the gap and above the vibrations, and the polarisability is by Clausius and Mossotti's relation. A single permittivity is a mean over directions, and the single index and the reflectance follow from the mean electronic permittivity. The principal indices are listed lowest first, and the birefringence is their spread.", "Tensors have x along a and y in the plane of a and b, and a Born tensor is that of the atom at its site's listed position, with a row for each direction of the field. An element's sites are numbered in the structure's order.", "The structure's stability wasn't tested in HSE06.", "The remaining notes are on the crystal's structure and ground state.", "In our tests on oxides, the gap in r²SCAN with a U missed measured ones by 0.5 eV on average, and was about as often too wide as too narrow.", "r²SCAN+U can choose the wrong magnetic order, or give one to a crystal that really has none."], "values": {"electronic_permittivity": 2.7, "refractive_index": 1.64, "principal_refractive_indices": [1.624, 1.645, 1.664], "birefringence": 0.04, "reflectance_below_the_gap": 0.059, "electronic_polarisability_Å3_per_formula_unit": 15.3, "electronic_permittivity_tensor": [[2.73, -0.05, 0], [-0.05, 2.7, -0.04], [0, -0.04, 2.68]], "born_charges_e": [{"site": "Sr", "mean": 2.58, "tensor": [[2.51, 0.05, 0], [0.14, 2.52, -0.05], [-0.06, -0.13, 2.71]]}, {"site": "Co1", "mean": 2.15, "tensor": [[2.14, 0.01, -0.1], [-0.3, 2.19, -0.15], [0.01, 0.09, 2.12]]}, {"site": "Co2", "mean": 2.12, "tensor": [[2.22, -0.11, -0.08], [-0.29, 2.16, -0.18], [0.01, -0.17, 1.99]]}, {"site": "P1", "mean": 3.49, "tensor": [[3.74, -0.41, 0.17], [0.26, 3.58, -0.15], [-0.06, -0.36, 3.17]]}, {"site": "P2", "mean": 3.49, "tensor": [[3.52, -0.26, 0.14], [0.17, 3.33, 0.37], [-0.02, 0.11, 3.63]]}, {"site": "O1", "mean": -1.75, "tensor": [[-2.4, -0.38, 0], [-0.41, -1.42, 0.26], [-0.08, 0.28, -1.41]]}, {"site": "O2", "mean": -1.74, "tensor": [[-1.27, 0.1, 0.17], [-0.1, -2.76, 0.15], [0.23, 0.21, -1.19]]}, {"site": "O3", "mean": -1.74, "tensor": [[-1.57, 0.3, 0.2], [0.2, -1.72, -0.41], [0.24, -0.31, -1.93]]}, {"site": "O4", "mean": -1.72, "tensor": [[-1.63, 0.43, -0.24], [0.4, -1.22, 0.17], [-0.29, 0.14, -2.32]]}, {"site": "O5", "mean": -1.66, "tensor": [[-1.66, -0.21, 0.27], [-0.25, -1.43, 0.37], [0.36, 0.49, -1.89]]}, {"site": "O6", "mean": -1.72, "tensor": [[-2.65, -0.29, 0.02], [-0.42, -1.32, 0.3], [0.08, 0.34, -1.18]]}, {"site": "O7", "mean": -1.78, "tensor": [[-1.02, 0.11, -0.21], [0.12, -1.84, -0.62], [-0.16, -0.54, -2.49]]}, {"site": "O8", "mean": -1.73, "tensor": [[-1.92, 0.65, -0.32], [0.48, -2.06, -0.06], [-0.25, -0.14, -1.22]]}]}, "structure": {"cell": {"a": 5.02, "b": 8.661, "c": 9.294, "alpha": 114.27, "beta": 102.92, "gamma": 92.97}, "sites": [["Sr", "2i", 0.225, 0.2336, 0.0531], ["Co", "2i", 0.1592, 0.4174, 0.706], ["Co", "2i", 0.3845, 0.1082, 0.4145], ["P", "2i", 0.106, 0.7805, 0.6894], ["P", "2i", 0.3066, 0.7081, 0.187], ["O", "2i", 0.0088, 0.3347, 0.8414], ["O", "2i", 0.0092, 0.6196, 0.7066], ["O", "2i", 0.0267, 0.9355, 0.8186], ["O", "2i", 0.0695, 0.2313, 0.4783], ["O", "2i", 0.3553, 0.7538, 0.0535], ["O", "2i", 0.4165, 0.7958, 0.6992], ["O", "2i", 0.423, 0.8662, 0.3588], ["O", "2i", 0.4406, 0.5568, 0.2007]], "relaxed_in": "r²SCAN+U (U = 2.3 eV on Co)", "starting_structure": "a calculated one from the Materials Project"}, "ground_state": {"method": "r²SCAN+U", "program": "dft", "energy_above_hull_meV_per_atom": 0, "magnetic_order": "ferrimagnetic"}, "notes_on_the_results": {"notes": ["The remaining notes are on the crystal's structure and ground state.", "Its opposed Co moments are equal, as in an antiferromagnet, and it counts as ferrimagnetic only because no symmetry relates their sites."]}, "run_times": {"this_property": ["HSE06 single point (26 atoms, 12 k-points, spin-polarised): 5.2 min on 16 vCPUs (AMD EPYC).", "HSE06 DFPT permittivity and Born charges with their ground state (26 atoms, 12 k-points, spin-polarised): 24 min on 32 vCPUs (AMD EPYC).", "Together these used 14 vCPU-hours."]}}